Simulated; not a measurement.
{"formula": "Ca3Cu6Sn5", "space_group": "Immm", "property": "Mössbauer parameters", "of": {"nucleus": "119Sn"}, "method": {"name": "r²SCAN", "program": "dft", "known_error": "In our tests its isomer shifts missed 27 measured ones by 0.12 mm/s on average, and its splittings were typically a quarter off, and too large for tin(II)."}, "notes": ["The parameters are for atoms at rest. Velocities are for the γ ray of 23.87 keV. The splitting has the sign of eQVzz, for the excited level's tabulated quadrupole moment Q of −132 mb (Stone, IAEA, INDC(NDS)-0833, 2021). A site's number counts its element's sites in the structure's order.", "The isomer shift is against CaSnO₃ or SnO₂, from the density at the nucleus by a straight line that is fitted to the measured shifts of 27 sites. How well it ranks similar crystals hasn't been tested.", "Spin–orbit coupling is left out, which can move the gradients at and beside Sn. In our tests it moved some heavy elements' by next to nothing, and Bi's in Bi₂Se₃ by over half.", "Where the asymmetry is near 1, the signs and Vzz's axis say little."], "values": {"sites": {"Sn1": {"isomer_shift_mm_per_s": 1.69, "quadrupole_splitting_mm_per_s": 0.58, "Vzz_1e21_V_per_m2": -6.17, "asymmetry": 0.92, "Vzz_axis": "along c"}, "Sn2": {"isomer_shift_mm_per_s": 1.95, "quadrupole_splitting_mm_per_s": -1.66, "Vzz_1e21_V_per_m2": 20.0, "asymmetry": 0.19, "Vzz_axis": "at 74° to its shortest bond (to Cu)"}}, "mean_isomer_shift_mm_per_s": 1.9}, "structure": {"cell": {"a": 4.352, "b": 10.002, "c": 12.768}, "sites": [["Ca", "2a", 0, 0, 0], ["Ca", "4i", 0, 0, 0.3109], ["Cu", "4h", 0, 0.1984, 0.5], ["Cu", "8l", 0, 0.2822, 0.1155], ["Sn", "2d", 0.5, 0, 0.5], ["Sn", "8l", 0, 0.3429, 0.3271]], "relaxed_in": "r²SCAN", "starting_structure": "a calculated one from the Alexandria database"}, "ground_state": {"method": "r²SCAN", "program": "dft", "energy_above_hull_meV_per_atom": 16, "magnetic_order": "none"}, "notes_on_the_results": {"notes": ["At Sn1, a coarser mesh of k-points changes the quadrupole splitting by 0.04 mm/s.", "By Löwdin's projections, Sn1's valence shell holds 1.47 s and 3.44 p electrons, of which the p orbital along the axis of Vzz holds 1.16 electrons, and the two across it 1.14 each on average; Sn2's valence shell holds 1.49 s and 3.19 p electrons, of which the p orbital along the axis of Vzz holds 0.88 electrons, and the two across it 1.15 each on average. These counts move charge from anions to cations, so they compare only between sites with like neighbours, and to about 0.03 electron. In our tests such counts followed large changes of a gradient, but not always those of about 10%. In a few test crystals an s electron was worth about +3.6 mm/s of shift, and a p electron −0.4."]}, "run_times": {"this_property": ["r²SCAN single point with electric field gradients, 2 runs (14 atoms): 9 s (324 k-points) and 26 s (675 k-points) on 16 vCPUs.", "r²SCAN single point (14 atoms, 324 k-points): 21 s on 16 vCPUs (Intel Xeon).", "Together these used 15 vCPU-minutes."]}}